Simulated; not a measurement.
{"series": "Reduction of Ti(IV) with 1 × L, at a net charge of −1, to Ti(III), with a proton for each electron", "what_changes": "the ligand L", "about": "These values are gathered from the members' own records, and the series may have further members that aren't given here. A pair of members is compared in the methods that have both. The methods disagree on it if two put it in opposite orders, each by more than any stated margin, and it's otherwise too close to tell if one is within that margin. Signs are counted likewise. A percentage is null where the mean size is within the margin. Agreement between methods doesn't show that they're right.", "quantities": [{"quantity": "standard potential against the hydrogen electrode, in V, with 12 outer waters", "methods_and_checks": ["Single points in def2-TZVPD and SMD water, with any CCSD(T) in a local approximation (DLPNO) and near its basis limit, on B3LYP-D4's structures and vibrations of the lowest forms that a learned potential proposed, at 25 °C. Any CCSD(T) has ωB97M-V's outer waters. All methods share their arrangements, which scatter by about 6 kJ/mol a solute, so small differences between members may be chance. Against 76 potentials that were measured, or follow from measured constants, ωB97M-V's values with 12 outer waters were 0.20 V off on average (34% of their mean size), with a mean error of +0.12. The other methods' average misses were: PBE0-D3(BJ) 0.19, r²SCAN-D4 0.31, CCSD(T) 0.08 (on 12). Between like-charged cases that differ only in the ion or the ligand, the 104 changes were off by 35% of their measured mean size, and 96% of the 83 of 0.2 V or more had the right sign. Within one oxidation state, the 46 changes were off by 14% of their measured mean size, and 100% of the 35 of 0.2 V or more had the right sign. The check of ωB97M-V, whose marks were 0.3 V, 50% and 85%, was passed."], "members": [{"member": "chloride", "note": "[TiCl(OH)₄(H₂O)]⁻ + H⁺ + e⁻ ⇌ [TiCl(OH)₃(H₂O)₂]⁻.", "ωB97M-V": 0.03, "PBE0-D3(BJ)": -0.15, "r²SCAN-D4": -0.64}, {"member": "fluoride", "note": "[TiF(OH)₄(H₂O)]⁻ + H⁺ + e⁻ ⇌ [TiF(OH)₃(H₂O)₂]⁻.", "ωB97M-V": -0.31, "PBE0-D3(BJ)": -0.43, "r²SCAN-D4": -0.98}], "agreement": {"margin": 0.05, "all methods": {"on_each_member's_sign": {"agree": 1, "disagree": 0, "too_close_to_tell": 1}, "on_each_pair's_order": {"agree": 1, "disagree": 0}}, "PBE0-D3(BJ) against ωB97M-V": {"on_each_member's_sign": {"agree": 1, "disagree": 0, "too_close_to_tell": 1}, "on_each_pair's_order": {"agree": 1, "disagree": 0}, "mean_difference": -0.15, "mean_absolute_difference_as_percent_of_the_mean_size": 88.2, "mean_absolute_difference_in_changes_between_members_as_percent_of_their_mean_size": 17.6}, "r²SCAN-D4 against ωB97M-V": {"on_each_member's_sign": {"agree": 1, "disagree": 0, "too_close_to_tell": 1}, "on_each_pair's_order": {"agree": 1, "disagree": 0}, "mean_difference": -0.67, "mean_absolute_difference_as_percent_of_the_mean_size": 394.1, "mean_absolute_difference_in_changes_between_members_as_percent_of_their_mean_size": 0.0}}}, {"quantity": "standard potential against the hydrogen electrode, in V, with no outer waters", "methods_and_checks": ["Single points in def2-TZVPD and SMD water, with any CCSD(T) in a local approximation (DLPNO) and near its basis limit, on B3LYP-D4's structures and vibrations of the lowest forms that a learned potential proposed, at 25 °C. Each species' form was chosen by ωB97M-V, allowing for outer waters, and so needn't be its lowest without them, or in another method. Against 76 potentials that were measured, or follow from measured constants, ωB97M-V's values with no outer waters were 0.47 V off on average (83% of their mean size), with a mean error of +0.43. The other methods' average misses were: PBE0-D3(BJ) 0.36, r²SCAN-D4 0.27, LC-ωPBE-D3(BJ) 0.44, CCSD(T) 0.29 (on 12). Between like-charged cases that differ only in the ion or the ligand, the 104 changes were off by 29% of their measured mean size, and 99% of the 83 of 0.2 V or more had the right sign. Within one oxidation state, the 46 changes were off by 18% of their measured mean size, and 100% of the 35 of 0.2 V or more had the right sign. The check of ωB97M-V, whose marks were 0.3 V, 50% and 85%, was missed."], "members": [{"member": "chloride", "note": "[TiCl(OH)₄]⁻ + H₂O + H⁺ + e⁻ ⇌ [TiCl(OH)₃(H₂O)₂]⁻.", "ωB97M-V": -0.56, "PBE0-D3(BJ)": -0.75, "r²SCAN-D4": -1.16, "LC-ωPBE-D3(BJ)": -0.52}, {"member": "fluoride", "note": "[TiF(OH)₄]⁻ + H₂O + H⁺ + e⁻ ⇌ [TiF(OH)₃(H₂O)₂]⁻.", "ωB97M-V": -0.55, "PBE0-D3(BJ)": -0.77, "r²SCAN-D4": -1.21, "LC-ωPBE-D3(BJ)": -0.51}], "agreement": {"margin": 0.05, "all methods": {"on_each_member's_sign": {"agree": 2, "disagree": 0}, "on_each_pair's_order": {"agree": 0, "disagree": 0, "too_close_to_tell": 1}}, "PBE0-D3(BJ) against ωB97M-V": {"on_each_member's_sign": {"agree": 2, "disagree": 0}, "on_each_pair's_order": {"agree": 0, "disagree": 0, "too_close_to_tell": 1}, "mean_difference": -0.205, "mean_absolute_difference_as_percent_of_the_mean_size": 36.9, "mean_absolute_difference_in_changes_between_members_as_percent_of_their_mean_size": null}, "r²SCAN-D4 against ωB97M-V": {"on_each_member's_sign": {"agree": 2, "disagree": 0}, "on_each_pair's_order": {"agree": 0, "disagree": 0, "too_close_to_tell": 1}, "mean_difference": -0.63, "mean_absolute_difference_as_percent_of_the_mean_size": 113.5, "mean_absolute_difference_in_changes_between_members_as_percent_of_their_mean_size": null}, "LC-ωPBE-D3(BJ) against ωB97M-V": {"on_each_member's_sign": {"agree": 2, "disagree": 0}, "on_each_pair's_order": {"agree": 0, "disagree": 0, "too_close_to_tell": 1}, "mean_difference": 0.04, "mean_absolute_difference_as_percent_of_the_mean_size": 7.2, "mean_absolute_difference_in_changes_between_members_as_percent_of_their_mean_size": null}}}]}